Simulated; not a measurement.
{"film": "amorphous In–Ga–Zn oxide (In:Ga:Zn = 5:1:3)", "defect": "one H in an oxygen vacancy", "method": "Plane-wave PAW DFT in VASP 6.6.1, with the potentials In_d, Ga_d_GW, Zn, O and H, at 450 eV, in a periodic amorphous cell of about 72 metal atoms, made self-consistent at the one k-point (¼, ¼, ¼). Each run begins with a rough one in PBEsol, which in a charged cell gives a BRMIX warning, as it starts from neutral atoms. Every run is a single point at a structure that r²SCAN relaxed in our DFT code, in a cell that a learned potential had quenched. A defect's structure is a minimum from a search about one site. It needn't be the lowest there, nor its charge the stable one. The cell has one defect for about 100 O, and a uniform background cancels any charge. Its O are matched to the perfect film's by the least movement, which also names any vacant site, and a distance from the defect is from the nearest of that site and its H. r²SCAN and LAK are meta-GGAs, and HSE06 is a screened hybrid. A quadrupole coupling, as NMR sees it, is C_Q = eQV_zz/h, where V_zz is the largest principal value in size of the electric field gradient at the nucleus, with the atoms at rest and no spin. η is that tensor's asymmetry, from 0 to 1, and near 1 the sign of C_Q means little. Q is 2.85783 for ²H, −25.58 for ¹⁷O, 772 for ¹¹⁵In, 107 for ⁷¹Ga and 122 for ⁶⁷Zn, in mb (Pyykkö, Mol. Phys. 116, 1328, 2018), the last good to 8%. The cores are frozen, so their polarisation is left out. The atoms described are any H, any hydroxyl's O, the nearest metal to any H on metal and, where electrons are trapped, the nearby metal or pair of metals whose spheres gain most s electrons in r²SCAN. Beside an H, those must also match the metals that hold the electrons in our DFT code. If that leaves no O or no metal, the most changed one is added, which is that within 4 Å whose 1s level the defect moves most, up or down. In, Ga and Zn count as bonded to O within 2.65, 2.35 and 2.5 Å, and to H within 2.45, 2.2 and 2.25, and H to O within 1.3.", "film's_making": "The film is modelled by 6 cubic, periodic and stoichiometric cells of 168 atoms, with no surface and no hydrogen of their own. A learned potential cooled each from a melt, at 10 K/ps from 1,900 to 700 K, at no pressure. 2 more of this film's cells were dropped for beginning to crystallise. r²SCAN relaxed the cells to zero pressure, though a cube keeps a shear stress of about 1 GPa, and aged them: it put a vacancy (neutral, and +2) or a proton at each O, or a hydride beside each metal atom, relaxed, undid that and relaxed again, and kept any form that was over 0.04 eV lower with no O–O or metal–metal bond. A wider search can still find lower ones. A sputtered or ALD film isn't made so, and its structure may differ.", "known_errors": "Against PySCF's r²SCAN with all electrons in 11 small molecules, the gradients at In, Ga and Zn were on average 10 to 12% too small with the usual potentials, and 2 to 4% with semicore ones, which free the next s and p shells. With either they were about 4% too small at O, and 3% too large at H. In four cells of amorphous InGaZnO₄, semicore potentials raised In's by 10%, Ga's by 9% and Zn's by 4%. No value here is corrected for that. In five defects' cells with the usual potentials, a cutoff of 600 eV or four k-points moved an element's in r²SCAN by under 1% on average. No larger cell was tried, and no second code has repeated a film.", "lab_check": "Against seven measured couplings of Zn, Ga and O in crystalline oxides and hydroxides, r²SCAN's median miss was 20%, which misses our bar of 15%, LAK's 20% and HSE06's 18%. r²SCAN's were 20 to 26% too small at three Ga, 43% at the one Zn, and up to 17% too large at three O. With semicore potentials, which we tried afterwards, its median miss was 18%. We found none at In or H, or in a film.", "series": "Quadrupole couplings: single H atoms in oxygen vacancies in amorphous In–Ga–Zn oxide (In:Ga:Zn = 5:1:3)", "cell": {"name": "cell 3, site 105", "atoms_with_no_defect": "In40 Ga8 Zn24 O96", "side_Å": 12.96, "film's_density_g/cm³": 6.31}, "charge": "−1", "hydrogen_is": "H on metal", "metals_about_the_vacant_site_in_the_perfect_film": "GaZn2", "atoms_within_4_Å_of_the_defect_or_described_below,_by_their_numbers_in_this_cell,_xyz_in_Å": "the vacant site: -1.44 -3.38 -0.80; H 167: 0.00 0.00 0.00; Ga 41: 0.25 0.65 1.45; In 1: -2.81 -3.97 -1.43; Zn 66: 0.48 0.34 -1.68; In 9: 0.23 -4.08 -0.48; Zn 54: -1.62 -1.68 0.02; O 115: 0.13 -2.21 0.41; O 161: -1.40 1.89 1.04; O 74: -0.69 1.93 -1.59; O 146: 1.86 -0.41 1.89; Zn 50: -2.33 1.37 -0.63; O 87: 2.03 1.45 -1.25; Zn 70: 2.15 -1.87 0.32; O 125: -2.54 -0.51 -1.28; O 129: 1.35 2.18 1.34; O 149: -3.74 -4.52 0.66; O 80: -2.88 -3.04 -3.36; O 103: -0.70 0.12 3.02; O 148: -2.99 -1.57 1.36; O 79: 0.06 -0.77 -3.13; O 162: -3.03 -6.09 -1.84; O 134: -1.13 -3.51 2.52; O 141: 0.26 -3.81 -3.69; O 111: 0.72 -5.84 -1.64; O 75: -4.74 -2.65 -1.14; O 151: 1.95 -2.97 -1.31; In 23: 3.17 1.06 0.98; Ga 40: 1.09 3.05 -1.34; Zn 61: -2.68 -4.56 2.30; In 33: -2.24 -0.94 -3.31; O 109: 3.60 -0.53 -0.29; O 85: 1.07 -5.44 1.06; O 158: -1.61 6.03 0.47; Zn 49: -1.84 -1.69 2.90; In 15: -1.04 5.90 -1.84; In 14: -4.76 -2.59 1.05", "about_this_form": ["A wider search in r²SCAN has since found a lower form at this site and charge.", "In r²SCAN this form's highest filled level lies over the conduction edge or within 0.3 eV of it, so in a larger cell the band may take its electrons.", "Its H is bonded as at charge +1, and metals nearby trap the two further electrons. Except in Ga-rich films with no In, such forms nearly always lie over their site's form at +1 in HSE06, even with the Fermi level at the conduction edge."], "nuclei": [{"nucleus": "²H of atom 167", "is": "an H on metal", "neighbours_(and_how_many_O_each_metal_has)": "Ga at 1.61 Å (4 O), Zn at 1.78 Å (3 O); nearest O at 2.26 and 2.57 Å", "C_Q_MHz": {"r²SCAN": 0.081, "LAK": 0.083, "HSE06": 0.084}, "η": {"r²SCAN": 0.25, "LAK": 0.25, "HSE06": 0.26}}, {"nucleus": "¹⁷O of atom 115", "is": "the most changed O within 4 Å", "neighbours_(and_how_many_O_each_metal_has)": "Zn at 1.88 Å (3 O), Zn at 2.05 Å (5 O), In at 2.07 Å (4 O); H at 2.26 Å", "from_the_defect_Å": 2.26, "in_the_perfect_film": "Ga at 1.84 Å (5 O), Zn at 1.94 Å (4 O), Zn at 1.95 Å (4 O)", "moved_from_there_Å": 1.66, "in_the_perfect_film_in_r²SCAN": {"C_Q_MHz": 4.31, "η": 0.27}, "C_Q_MHz": {"r²SCAN": 4.88, "LAK": 4.49, "HSE06": 5.03}, "η": {"r²SCAN": 0.54, "LAK": 0.64, "HSE06": 0.54}}, {"nucleus": "⁷¹Ga of atom 41", "is": "the nearest metal to an H on metal", "neighbours": "O at 1.89, 1.91, 1.98 and 2.11 Å; H at 1.61 Å; nearest metal In at 2.99 Å", "from_the_defect_Å": 1.61, "in_the_perfect_film": "O at 1.84, 1.90, 1.90, 2.03 and 2.06 Å; nearest metal In at 3.00 Å", "moved_from_there_Å": 0.08, "in_the_perfect_film_in_r²SCAN": {"C_Q_MHz": -14.3, "η": 0.72}, "C_Q_MHz": {"r²SCAN": 10.2, "LAK": 10.6, "HSE06": 10.5}, "η": {"r²SCAN": 0.82, "LAK": 0.83, "HSE06": 0.8}}, {"nucleus": "¹¹⁵In of atom 1", "is": "a metal with a share of the trapped electrons", "neighbours": "O at 2.15, 2.16, 2.35 and 2.35 Å; nearest metal Zn at 2.96 Å", "from_the_defect_Å": 1.63, "in_the_perfect_film": "O at 2.09, 2.10, 2.10, 2.21 and 2.22 Å; nearest metal In at 3.23 Å", "moved_from_there_Å": 0.49, "s_electrons_gained_in_r²SCAN": 0.15, "in_the_perfect_film_in_r²SCAN": {"C_Q_MHz": -154, "η": 0.91}, "C_Q_MHz": {"r²SCAN": 155, "LAK": 161, "HSE06": 166}, "η": {"r²SCAN": 0.39, "LAK": 0.4, "HSE06": 0.4}}, {"nucleus": "¹¹⁵In of atom 9", "is": "a metal with a share of the trapped electrons", "neighbours": "O at 2.07, 2.17, 2.21 and 2.23 Å; nearest metal Zn at 3.04 Å", "from_the_defect_Å": 1.83, "in_the_perfect_film": "O at 2.02, 2.10, 2.12 and 2.18 Å; nearest metal Zn at 3.18 Å", "moved_from_there_Å": 0.35, "s_electrons_gained_in_r²SCAN": 0.05, "in_the_perfect_film_in_r²SCAN": {"C_Q_MHz": -285, "η": 0.68}, "C_Q_MHz": {"r²SCAN": -299, "LAK": -287, "HSE06": -315}, "η": {"r²SCAN": 0.38, "LAK": 0.47, "HSE06": 0.41}}], "other_atoms_within_4_Å": {"columns": "the atom (and its neighbours), its distance from the defect in Å, C_Q in MHz in the perfect film in r²SCAN, the same here in r²SCAN, LAK and HSE06, and η here in r²SCAN", "rows": ["Zn 66 (3 O and 1 H, was 4 O) 1.78 16.2 -25.4 -25.5 -26.5 0.80", "Zn 54 (3 O, was 4 O) 1.90 12.3 43.0 43.1 43.0 0.57", "O 161 (In2GaZn) 2.57 1.69 2.29 2.22 2.35 0.63", "O 74 (InGaZn2) 2.59 2.19 -2.02 -2.04 -2.00 0.57", "O 146 (In2GaZn) 2.69 -2.43 -3.23 -3.06 -3.41 0.56", "Zn 50 (4 O) 2.78 24.7 25.6 26.1 26.0 0.46", "O 87 (In2GaZn) 2.79 3.12 3.47 3.27 3.57 0.55", "Zn 70 (5 O, was 4 O) 2.87 23.2 17.3 17.8 17.6 0.55", "O 125 (In2Zn2) 2.88 -1.63 1.92 1.80 1.97 0.30", "O 129 (In2Ga) 2.89 -3.90 -3.37 -3.21 -3.50 0.86", "O 149 (In3Zn) 2.96 2.43 2.65 2.54 2.94 0.83", "O 80 (In3Zn) 2.96 -0.96 0.84 0.76 0.82 0.37", "O 103 (In2GaZn) 3.10 2.07 1.95 1.87 1.98 0.50", "O 148 (InZn2, was InZn3) 3.22 -4.23 4.41 4.17 4.57 0.95", "O 79 (In2Zn2) 3.22 -3.01 3.10 2.83 3.31 0.54", "O 162 (In4) 3.31 2.80 2.76 2.59 2.83 0.47", "O 134 (InZn2) 3.34 -2.12 2.68 2.53 2.80 0.59", "O 141 (In3) 3.38 4.73 4.07 3.80 4.35 0.34", "O 111 (In4) 3.38 0.86 1.47 1.43 1.37 0.45", "O 75 (In3Zn) 3.40 1.74 1.77 1.71 1.80 0.14", "O 151 (In2Zn2) 3.45 -2.79 -2.47 -2.42 -2.60 0.60", "In 23 (6 O) 3.48 269 263 259 276 0.54", "Ga 40 (5 O) 3.51 -24.8 -24.3 -24.6 -25.1 0.51", "Zn 61 (4 O) 3.54 36.8 27.9 28.4 28.5 0.69", "In 33 (6 O) 3.59 -225 -225 -225 -237 0.57", "O 109 (In2Zn2) 3.65 0.64 0.83 0.73 0.92 0.58", "O 85 (In2Zn2) 3.74 -2.28 -1.63 -1.62 -1.71 0.41", "O 158 (In3Zn) 3.77 -1.06 1.22 1.12 1.28 0.05", "Zn 49 (4 O) 3.83 11.2 17.7 17.9 18.2 0.98", "In 15 (6 O) 3.84 -173 -203 -203 -215 0.42", "In 14 (5 O) 3.89 -210 -190 -190 -202 0.71"]}, "run_times": ["r²SCAN ground state, with core levels and field gradients, in VASP, 2 runs (168 atoms): 487 to 543 s each on 16 vCPUs (AMD EPYC, Intel Xeon).", "LAK ground state, with core levels and field gradients, in VASP (168 atoms): 626 s on 16 vCPUs (AMD EPYC).", "HSE06 ground state, with core levels and field gradients, in VASP (168 atoms): 3,335 s on 16 vCPUs (AMD EPYC)."]}